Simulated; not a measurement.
{"formula": "YbIn2S4", "space_group": "Cccm", "property": "electric field gradients and quadrupole couplings", "method": {"name": "r²SCAN", "program": "dft", "known_error": "In our tests on 74 crystals, 83 quadrupole couplings of various elements lay typically 10% from the measured ones, and within 25% four times in five, though small ones can be far off."}, "notes": ["The gradients are for atoms at rest. Vzz is the tensor's principal value of largest size. A coupling is the size of eQVzz/h, for the isotope's tabulated quadrupole moment Q (Stone, IAEA, INDC(NDS)-0833, 2021). A site's number counts its element's sites in the structure's order.", "Spin–orbit coupling is left out, which can move the gradients at and beside Yb and In. In our tests it moved some heavy elements' by next to nothing, and Bi's in Bi₂Se₃ by over half.", "The remaining notes are on the crystal's structure and ground state.", "r²SCAN binds trivalent Yb too weakly, by about 0.6 eV for each Yb atom beyond its usual error, and divalent YbCl₂ by 0.4, in our tests against measurement.", "r²SCAN puts ytterbium's filled 4f states too high, so the real gap may be much wider than r²SCAN's."], "caution": "Some of these results are doubtful; see the notes after them.", "structure": {"cell": {"a": 6.573, "b": 10.042, "c": 10.129}, "sites": [["Yb", "4a", 0, 0, 0.25], ["In", "8l", 0.0043, 0.2844, 0], ["S", "8k", 0.25, 0.25, 0.1848], ["S", "8l", 0.2092, 0.9322, 0]], "relaxed_in": "r²SCAN", "starting_structure": "a calculated one from the Materials Project"}, "values": {"sites": {"Yb": {"Vzz_1e21_V_per_m2": null}, "In": {"Vzz_1e21_V_per_m2": -11.4, "asymmetry": 0.69, "Vzz_axis": "at 13° to its shortest bond (to S)", "isotope": "115In", "quadrupole_coupling_size_MHz": 213, "highest_NQR_line_MHz": 34.0}, "S1": {"Vzz_1e21_V_per_m2": -8.37, "asymmetry": 0.44, "isotope": "33S", "quadrupole_coupling_size_MHz": 14.0, "highest_NQR_line_MHz": 7.24}, "S2": {"Vzz_1e21_V_per_m2": -8.62, "asymmetry": 0.89, "isotope": "33S", "quadrupole_coupling_size_MHz": 14.5, "highest_NQR_line_MHz": 8.13}}}, "ground_state": {"method": "r²SCAN", "program": "dft", "energy_above_hull_meV_per_atom": 66, "magnetic_order": "none"}, "notes_on_the_results": {"notes": ["In 10²¹ V/m², Vzz comes out as −6.69 (asymmetry 0.29) at Yb. That isn't given as a value, since the f shell may be partly filled, and this calculation can't be relied on for which of its orbitals are filled.", "By Löwdin's projections, In's p orbital along the axis of Vzz holds 0.53 electrons, and the two across it 0.48 each on average. These counts move charge from anions to cations, so they compare only between sites with like neighbours, and to about 0.03 electron. In our tests an imbalance of under 0.2 electron followed the gradient poorly.", "Where the asymmetry is near 1, Vzz's sign and axis say little."]}, "run_times": {"this_property": ["r²SCAN single point with electric field gradients, 2 runs (14 atoms): 18 s (256 k-points) and 26 s (640 k-points) on 16 vCPUs (AMD EPYC).", "r²SCAN single point (14 atoms, 256 k-points): 20 s on 16 vCPUs (AMD EPYC).", "Together these used 17 vCPU-minutes."]}}